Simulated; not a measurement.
{"formula": "Cs2PtBr4Cl2", "space_group": "I4/mmm", "property": "spin–orbit splittings at the band edges", "method": {"name": "r²SCAN with spin–orbit coupling", "program": "dft", "known_error": "In our tests on 11 semiconductors with no atom heavier than tellurium, r²SCAN's split-off energies were typically 5% under the measured ones (in Carrier and Wei, arXiv:cond-mat/0403409), while its gaps are usually too narrow, and its spin splittings have had only one test against measurement (Sakano et al., arXiv:1205.3005)."}, "notes": ["The bands, and so the gap, were made self-consistent with spin–orbit coupling, with no atom moved.", "The crystal has an inversion, which with time reversal keeps every level twofold, so no band's spins are split.", "Coordinates of k are in the reciprocal axes of the conventional cell.", "The remaining notes are on the crystal's structure and ground state.", "In our tests on compounds of Rh, Ir, Pd, Pt or Au with oxygen or a halogen, the gap in r²SCAN+rVV10 was typically 30 to 50% narrower than HSE06's, which may itself be too wide."], "values": {"r²SCAN_gap_without_the_coupling_eV": 1.4, "r²SCAN_gap_with_the_coupling_eV": 1.4, "valence_top_at": "Γ", "conduction_bottom_at": "zone-boundary point k = (0.5, 0.5, 0)", "valence_spin_splitting_meV": 0, "valence_spin_splitting_coefficient_α_eV_Å": 0, "conduction_spin_splitting_meV": 0, "conduction_spin_splitting_coefficient_α_eV_Å": 0}, "structure": {"cell": {"a": 7.323, "c": 10.646}, "sites": [["Cs", "4d", 0, 0.5, 0.25], ["Pt", "2a", 0, 0, 0], ["Br", "8h", 0.2402, 0.2402, 0], ["Cl", "4e", 0, 0, 0.2201]], "relaxed_in": "r²SCAN+rVV10", "starting_structure": "a calculated one from the Alexandria database"}, "ground_state": {"method": "r²SCAN+rVV10", "program": "dft", "energy_above_hull_meV_per_atom": 4, "magnetic_order": "none"}, "notes_on_the_results": {"notes": ["Without the coupling, neither edge is a threefold level that lies clear of the other bands, so no split-off energy is given."]}, "run_times": {"this_property": ["r²SCAN single point, 2 runs (9 atoms): 10 s (75 k-points) and 10 s (5×5×5 k-mesh) on 4 vCPUs (Intel Xeon).", "r²SCAN single point with band energies, 2 runs (9 atoms, 75 k-points): 10 s (bands at 29 k-points) and 23 s (bands at 42 k-points) on 4 vCPUs (Intel Xeon).", "r²SCAN+SOC single point with band energies (9 atoms, 75 k-points, with a search for the band edges over many further k-points): 13 s on 16 vCPUs (Intel Xeon).", "Together these used 7.0 vCPU-minutes."]}}